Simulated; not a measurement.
{"formula": "BaAu11Ga", "space_group": "C2/m", "property": "Bader charges", "method": {"name": "r²SCAN, with Bader's analysis of the density", "program": "our DFT code", "known_error": "In our tests on over 100 crystals, our DFT code's and VASP's mean charges of an element differed by 0.01 e in the median, and by about 0.3 e at most, in perchlorates, where our DFT code's match a calculation with all the electrons."}, "notes": ["Sites are numbered by element in the order of the structure's list, and are given only where an element's atoms differ by 0.05 e or more.", "A Bader charge is not an oxidation state: in a salt it's usually smaller, and in an alloy it also counts how the atoms share the space.", "Our own script averages the atoms' charges, and gives any maximum of the density on a bond between two like atoms of a non-metal or metalloid to those atoms.", "Electrons between the atoms, as in an electride, count as an atom's unless the density has a maximum there.", "The values leave out spin–orbit coupling."], "values": {"mean_charges_e": {"Ba": 1.41, "Au": -0.2, "Ga": 0.77}, "charges_of_unlike_sites_e": {"Au1": -0.28, "Au2": -0.14, "Au3": -0.28, "Au4": -0.13}, "mean_basin_volumes_Å3": {"Ba": 23.6, "Au": 19.9, "Ga": 12.6}}, "structure": {"cell": {"a": 5.52, "b": 13.113, "c": 7.301, "beta": 105.01}, "sites": [["Ba", "2a", 0, 0, 0], ["Au", "2c", 0, 0, 0.5], ["Au", "4e", 0.25, 0.25, 0], ["Au", "8j", 0.0712, 0.3914, 0.23], ["Au", "8j", 0.1251, 0.1826, 0.3489], ["Ga", "2d", 0, 0.5, 0.5]], "relaxed_in": "r²SCAN", "starting_structure": "a calculated one from the Alexandria database"}, "ground_state": {"method": "r²SCAN", "program": "our DFT code", "energy_above_hull_meV_per_atom": 19, "magnetic_order": "none"}, "run_times": {"this_property": ["Our DFT code, r²SCAN single point with Bader charges (13 atoms, 375 k-points): 30 s on 16 vCPUs (AMD EPYC)."]}}